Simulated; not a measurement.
{"formula": "Sc3BS6", "space_group": "Cmc2_1", "property": "band gap", "method": {"name": "HSE06, without phonons or spin–orbit coupling, but for the values that name the coupling", "program": "dft", "known_error": "In our tests on 150 semiconductors to which it gave 1 to 4 eV, HSE06 missed the measured gap by 0.3 eV on average, and was up to about 1 eV too narrow in ionic ones."}, "notes": ["HSE06's band edges were sought on its k-mesh, at points where the ground state's bands lie at or near their edges, and where its own levels pointed to a narrower gap. So a place that symmetry doesn't fix is usually taken from those bands, and is only rough.", "Coordinates of k are in the reciprocal axes of the conventional cell."], "values": {"band_gap_eV": 2.44, "gap_type": "indirect, but nearly direct", "valence_top_at": "near k = (0, 0.33, 0)", "conduction_bottom_at": "near k = (0, 1, 0.12)", "least_direct_gap_eV": 2.46, "least_direct_gap_at": "zone-boundary point k = (0, 1, 0)", "band_gap_with_spin_orbit_eV": 2.43}, "structure": {"cell": {"a": 10.067, "b": 12.442, "c": 5.943}, "sites": [["Sc", "4a", 0, 0.0966, 0], ["Sc", "8b", 0.1825, 0.4002, 0.1074], ["B", "4a", 0, 0.301, 0.6528], ["S", "4a", 0, 0.2912, 0.3291], ["S", "4a", 0, 0.4466, 0.7772], ["S", "8b", 0.1532, 0.237, 0.8007], ["S", "8b", 0.1637, 0.0353, 0.3029]], "relaxed_in": "r²SCAN", "starting_structure": "a calculated one from the Alexandria database"}, "ground_state": {"method": "r²SCAN", "program": "dft", "energy_above_hull_meV_per_atom": 94, "band_gap_eV": 1.74, "magnetic_order": "none"}, "notes_on_the_results": {"notes": ["The gap with spin–orbit coupling is HSE06's, less the 0.01 eV that the coupling takes from the gap in r²SCAN on this structure."]}, "run_times": {"this_property": ["HSE06 single point with band energies (20 atoms, 36 k-points, bands at 7 k-points): 33 s on 16 vCPUs (AMD EPYC).", "r²SCAN+SOC single point with band energies (20 atoms, 32 k-points, with a search for the band edges over many further k-points): 72 s on 16 vCPUs (AMD EPYC).", "Together these used 28 vCPU-minutes.", "Of these, the runs added for a study of the band edges with spin–orbit coupling (methods run: r²SCAN+SOC) used 19 vCPU-minutes.", "A calculation may also rest on runs that weren't added for it."]}}